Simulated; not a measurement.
{"formula": "HfCr6P4", "space_group": "P-6m2", "property": "magnetic ground state among collinear orders", "method": {"name": "r²SCAN", "program": "dft", "known_error": "On metals of V to Ni other than oxides and halides in our tests, it told rightly whether a magnet has a net moment or is an antiferromagnet in 82 of 96, made strong magnets' net moments 14% too large on average, and gave moments to 13 of 22 that have no magnetic order. Its competing phases and elements may have used any of our builds. Put on one zero, their energies agreed within 0.13 meV per atom in nine of ten, but about one magnetic run in fifty ended in another state."}, "notes": ["The moments are spins alone, and a site's is that within a sphere whose radius is about 0.4 of its atom's shortest bond.", "A label such as Cr1 counts that element's sites, in the structure's order.", "The values with spin–orbit coupling rest on a further run, with no atom moved and the spins started along c. All the others leave it out.", "Moments that are too large can reverse the polarisation's sign, as they do in iron.", "r²SCAN puts the magnetic metals Cr, Fe and Co too low in energy beside many of their compounds, so one that has been made can seem unstable, most of all where that element is among its competing phases.", "In our tests r²SCAN made most magnetic metals' net moments too large, a few by over half. A weak moment can be several times too large, and even a large one may not be real."], "caution": "Some of these results are doubtful; see the notes after them.", "values": {"magnetic_order": "ferrimagnetic", "kind_of_order_is_decided_in_this_method": false, "net_moment_μB_per_formula_unit": 0.69, "magnetisation_T": 0.055, "site_moments_μB": {"Cr1": [2.41, -2.3], "Cr2": [1.97, -1.31], "P2": [0.04, 0.01]}, "spin_polarisation_at_fermi_level_percent": -12, "with_spin_orbit": {"sizes_of_spin_moments_μB": {"Cr": {"from": 1.3, "to": 2.41}}, "net_spin_moment_μB_per_formula_unit": 0.69}, "without_it_on_the_same_k_points": {"sizes_of_spin_moments_μB": {"Cr": {"from": 1.3, "to": 2.41}}, "net_spin_moment_μB_per_formula_unit": 0.69}, "list_of_orders": [{"order": "the ground state's order (spins opposed in 2/3 of the Cr2–Cr2 pairs at 2.69 Å, 2/3 of the Cr1–Cr1 pairs at 2.69 Å and 1/3 of the Cr1–Cr2 pairs at 2.77 Å)", "energy_meV_per_magnetic_atom": -43}, {"order": "spins opposed in none of the Cr2–Cr2 pairs at 2.69 Å, 2/3 of the Cr1–Cr1 pairs at 2.69 Å and none of the Cr1–Cr2 pairs at 2.77 Å", "energy_meV_per_magnetic_atom": -39}, {"order": "parallel spins", "energy_meV_per_magnetic_atom": 0}]}, "structure": {"cell": {"a": 6.953, "c": 3.49}, "sites": [["Hf", "1a", 0, 0, 0], ["Cr", "3j", 0.5375, 0.4625, 0], ["Cr", "3k", 0.2042, 0.7958, 0.5], ["P", "1c", "1/3", "2/3", 0], ["P", "3k", 0.8225, 0.1775, 0.5]], "relaxed_in": "r²SCAN", "starting_structure": "a calculated one, made by putting other elements into a structure from the Materials Project or the Crystallography Open Database and relaxing it with the learned potential PET-OMat"}, "ground_state": {"method": "r²SCAN", "program": "dft", "energy_above_hull_meV_per_atom": 32}, "notes_on_the_results": {"notes": ["By their coarse meshes of k-points, the list's energies can be several meV off.", "The polarisation is averaged over about 0.1 eV, and is negative since it favours the minority spin.", "The magnetic order is undecided, since the lowest states are too close to rank with confidence. One of them has opposed spins and no net moment, and the values are for another. Spins are opposed in 2/3 of the Cr2–Cr2 pairs at 2.69 Å and in 2/3 of the Cr1–Cr1 pairs at 2.69 Å.", "This is the lowest state found from 33 collinear starts. The list's distances and energies, per Cr, are from rougher runs with fewer k-points, on one structure close to the final one. With the two compared states relaxed and with the full k-points, this state lies 74 meV per Cr below the state that parallel spins led to. Some spins of a parallel start turned over by themselves, so there is no relaxed parallel state to compare with. The list leaves out further states, from +15.8 up.", "By our own fit to the orders' energies, the couplings compete. So a non-collinear order, which this search leaves out, is likely to be lower.", "In its magnetic order, a distortion strains the crystal by up to 0.4% and shifts atoms by up to 0.05 Å, which is averaged out in the structure that is given."]}}